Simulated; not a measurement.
{"formula": "Ti6IrSn", "space_group": "Pm-3", "property": "magnetic ground state among collinear orders", "method": {"name": "r²SCAN", "program": "dft", "known_error": "On metals with no moment on V to Ni or in an f shell in our tests, it told rightly whether a magnet has a net moment or is an antiferromagnet in 4 of 7, gave moments to 7 of 18 that have no magnetic order, and made weak magnets' moments several times too large. Its competing phases and elements may have used any of our builds. Put on one zero, their energies agreed within 0.13 meV per atom in nine of ten, but about one magnetic run in fifty ended in another state."}, "notes": ["The moments are spins alone, and a site's is that within a sphere whose radius is about 0.4 of its atom's shortest bond.", "The values with spin–orbit coupling rest on a further run, with no atom moved and the spins started along c. All the others leave it out."], "caution": "Some of these results are doubtful; see the notes after them.", "structure": {"cell": {"a": 5.106}, "sites": [["Ti", "6f", 0.2367, 0, 0.5], ["Ir", "1a", 0, 0, 0], ["Sn", "1b", 0.5, 0.5, 0.5]], "relaxed_in": "r²SCAN", "starting_structure": "a calculated one from the Open Quantum Materials Database"}, "values": {"magnetic_order": "antiferromagnetic", "kind_of_order_is_decided_in_this_method": false, "net_moment_μB_per_formula_unit": 0.0, "site_moments_μB": {"Ti": [0.19, -0.19]}, "with_spin_orbit": {"sizes_of_spin_moments_μB": {"Ti": 0.16}}, "without_it_on_the_same_k_points": {"sizes_of_spin_moments_μB": {"Ti": 0.16}}, "list_of_orders": [{"order": "the ground state's order (spins opposed in all of the Ti–Ti pairs at 2.69 Å)", "energy_meV_per_magnetic_atom": -0.7}, {"order": "no moments", "energy_meV_per_magnetic_atom": 0}]}, "ground_state": {"method": "r²SCAN", "program": "dft", "energy_above_hull_meV_per_atom": 36}, "notes_on_the_results": {"notes": ["By their coarse meshes of k-points, the list's energies can be several meV off.", "The magnetic order is undecided, since the lowest states are too close to rank with confidence. The values are for one of them. Spins are parallel out to 2.42 Å, and opposed in all of the Ti–Ti pairs at 2.69 Å and in half at 3.13 Å. The spins form (111) layers 1.4 to 1.6 Å apart, two up and two down. DFT often gives a metal weak moments that the real one lacks, so this one's may not be real.", "This is the lowest state found from eight collinear starts. The list's distances and energies, per Ti, are from rougher runs with fewer k-points, on the structure relaxed from parallel spins. With the full k-points, and relaxed only where that promised a gain, this state lies 0.7 meV per Ti below the state without moments. Relaxing this order promised next to no gain, so its structure is the one to which the parallel start relaxed."]}}